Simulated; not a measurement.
{"material": "Ni₃Sn₄ on AlN(000-1)", "family": "contacts to nitride semiconductors", "design": {"semiconductor": "AlN", "face": "(000-1)", "contact": "Ni3Sn4"}, "name": "Ni₃Sn₄ on AlN(000-1)", "semiconductor": "AlN", "semiconductor_face": "(000-1)", "contact": "Ni3Sn4", "contact_structure": "relaxed from COD 2106093", "contact_space_group": "C2/m", "spin": "none, so any magnetic order is left out", "terminating_element": null, "segregated_element": null, "method": "Periodic cells of alternating semiconductor and contact, each with two interfaces and its own orientation of the contact, which takes the strain. The learned potential PET-MAD chose each cell's endings and arrangement. Our DFT code then relaxed all but the semiconductor's middle in r²SCAN (PAW, 480 eV). A barrier joins r²SCAN's Fermi level to the bulk's HSE06 band edges through the electrostatic potential in that middle, with spin–orbit coupling in the valence edge. It is the named face's, and the interface energy is the mean of that face's and the opposite one's. The interface energy is against the bulk semiconductor and the strained contact, whose strain energy is the learned potential's, at the chemical potentials given, which are in the middle of any range that is left free, and against the pure element for any added atoms. That with no reservoir has each cell at the potentials that favour it least, of those that the two crystals allow. A relaxation has settled once its forces are under 0.12 eV/Å and the next step promises under 0.03 eV, or once they are under 0.35 eV/Å and two steps have gained under 0.03 eV.", "check_against_measurements": {"summary": "This method failed its comparison with measurements on such contacts. Against published electron barriers of 13 contacts on GaN and AlN, it was 1.16 eV off (root mean square), though studies of n-type and p-type layers differ by more than that among themselves. Within one study, the difference between two contacts was 1.00 eV off, which is worse than the 0.42 eV of predicting none. AlGaN₂, BN, most compounds and interface energies are unchecked. That comparison came before the search was made to favour stoichiometric faces, and a rerun of most of its cases was still worse than predicting none. The calculated gaps of GaN and AlN are 3.15 and 5.61 eV, against a measured 3.43 (Liu et al., MRS Proceedings) and 6.02 (Physical Review B 82, 075208, 2010). So these values are this method's, and aren't known to be a real contact's.", "properties": {}}, "notes": ["on this polar face the barrier is rough, as the potential's slope in the semiconductor's middle is followed in a straight line to the face", "every interface is clean and at 0 K; the search lets the outer 3 to 4 Å of each crystal mix, which for a reactive metal can take up most or all of the contact, as that may be only 11 Å thick", "the search is short and can miss the lowest arrangement, and the barriers have no image lowering or band bending", "the k-mesh is shifted to leave out the zone's centre, so states at a band's very edge aren't sampled; a negative barrier means that the Fermi level lies in the band, and its size is rough", "VASP supplied the band edges' small steps from the k-mesh to the true extrema, and the spin–orbit shift", "in choosing the cells, any more or less N than a stoichiometric face has was priced at whichever end of the semiconductor's range of chemical potentials favours it least", "the search could add or remove outer atoms, so the element that meets the contact needn't be the one that usually ends this face"], "electron_barrier_eV": 3.06, "hole_barrier_eV": 2.55, "hse06_band_gap_eV": 5.61, "interface_energy_J_per_m2": 2.05, "interface_energy_with_no_reservoir_J_per_m2": 2.08, "values_are": "means over the cells", "cells_without_a_result": 0, "barrier_standard_error_eV": 0.19, "barrier_standard_error_is": "from the 0.27 eV by which such a contact's cells usually scatter", "chemical_potentials_against_the_elements_eV": {"Al": -1.63, "N": -1.63, "Ni": -0.29, "Sn": -0.21}, "cells": [{"contact_face": "(201)", "contact_strains_percent": [3.3, -0.1], "area_angstrom2": 75.2, "formula": "Al81N81Ni24Sn32", "electron_barrier_eV": 3.12, "hole_barrier_eV": 2.49, "interface_energy_J_per_m2": 2.01, "rough_electron_barrier_at_the_opposite_face_eV": 2.46, "k_mesh": [4, 4, 1], "largest_force_eV_per_angstrom": 0.061, "relaxation_settled": true, "thickest_mixed_layer_angstrom": 0.0, "contact_atoms": 56, "contact_atoms_over_3.6_angstrom_from_the_semiconductors": 38, "structure_from_the_learned_potential": {"lattice_angstrom": [[6.212, 5.38, 0.0], [-4.659, 8.069, 0.0], [2.151, -2.597, 36.369]], "species": ["Ni", "Ni", "Sn", "Sn", "Ni", "Ni", "Sn", "Sn", "Sn", "Ni", "Sn", "Ni", "Sn", "Ni", "Sn", "Al", "Al", "Al", "Al", "Al", "Al", "Al", "Al", "Al", "N", "N", "N", "N", "N", "N", "N", "N", "N", "Al", "Al", "Al", "Al", "Al", "Al", "Al", "Al", "Al", "N", "N", "N", "N", "N", "N", "N", "N", "N", "Al", "Al", "Al", "Al", "Al", "Al", "Al", "Al", "Al", "N", "N", "N", "N", "N", "N", "N", "N", "N", "Al", "Al", "Al", "Al", "Al", "Al", "Al", "Al", "Al", "N", "N", "N", "N", "N", "N", "N", "N", "N", "Al", "Al", "Al", "Al", "Al", "Al", "Al", "Al", "Al", "N", "N", "N", "N", "N", "N", "N", "N", "N", "Al", "Al", "Al", "Al", "Al", "Al", "Al", "Al", "Al", "N", "N", "N", "N", "N", "N", "N", "N", "N", "Al", "Al", "Al", "Al", "Al", "Al", "Al", "Al", "Al", "N", "N", "N", "N", "N", "N", "N", "N", "N", "Al", "Al", "Al", "Al", "Al", "Al", "Al", "Al", "Al", "N", "N", "N", "N", "N", "N", "N", "N", "N", "Al", "Al", "Al", "Al", "Al", "Al", "Al", "Al", "Al", "N", "N", "N", "N", "N", "N", "N", "N", "N", "Sn", "Ni", "Sn", "Ni", "Ni", "Sn", "Sn", "Sn", "Sn", "Ni", "Ni", "Ni", "Sn", "Sn", "Ni", "Sn", "Sn", "Ni", "Ni", "Sn", "Sn", "Sn", "Sn", "Ni", "Ni", "Sn", "Sn", "Ni", "Ni", "Sn", "Sn", "Ni", "Ni", "Sn", "Sn", "Sn", "Sn", "Ni", "Ni", "Sn", "Sn"], "cartesian_positions_angstrom": [[0.245, 9.336, -15.076], [-2.879, 6.66, -15.032], [3.149, 3.136, -14.747], [0.035, 0.466, -14.62], [0.41, 3.109, -14.443], [3.456, 5.772, -14.396], [-1.101, 7.652, -13.37], [2.161, 10.419, -13.279], [4.156, 7.937, -13.086], [1.428, 8.007, -13.067], [1.151, 5.363, -13.081], [-0.33, 10.056, -12.74], [1.613, 1.939, -12.505], [-3.516, 7.399, -12.507], [4.578, 4.536, -12.472], [1.539, 8.087, -10.469], [-3.152, 5.462, -10.32], [-1.63, 8.056, -10.309], [-0.054, 10.724, -10.27], [-4.598, 8.019, -10.243], [0.065, 5.384, -10.216], [-1.553, 2.7, -10.223], [3.186, 5.35, -10.13], [1.551, 2.662, -9.99], [3.085, 9.007, -9.784], [-1.525, 6.255, -9.744], [-0.032, 8.91, -9.731], [1.613, 6.301, -9.724], [4.727, 6.302, -9.646], [-0.018, 3.611, -9.652], [1.501, 11.616, -9.624], [3.105, 3.573, -9.562], [-3.101, 8.919, -9.53], [3.088, 8.983, -7.809], [-0.005, 8.947, -7.785], [-1.55, 6.277, -7.772], [1.57, 6.303, -7.766], [1.537, 11.638, -7.727], [4.684, 6.287, -7.72], [-0.017, 3.604, -7.709], [3.119, 3.582, -7.668], [-3.104, 8.932, -7.655], [1.559, 8.082, -7.206], [0.014, 5.401, -7.205], [-3.095, 5.38, -7.202], [4.638, 8.089, -7.196], [3.113, 5.397, -7.186], [1.535, 2.69, -7.169], [-1.534, 8.047, -7.164], [-0.001, 10.727, -7.158], [1.541, 13.429, -7.139], [-3.101, 5.376, -5.274], [-1.54, 8.06, -5.255], [0.005, 10.744, -5.252], [-1.564, 2.698, -5.267], [0.004, 5.39, -5.27], [1.556, 8.076, -5.279], [-0.006, -0.009, -5.24], [1.547, 2.691, -5.248], [3.106, 5.389, -5.26], [1.556, 11.646, -4.686], [-3.103, 8.962, -4.693], [3.106, 3.589, -4.698], [3.102, 8.968, -4.692], [-1.551, 6.269, -4.69], [0.004, 8.957, -4.682], [4.656, 6.284, -4.689], [-0.006, 3.593, -4.699], [1.554, 6.282, -4.697], [1.553, 11.656, -2.781], [-3.106, 8.966, -2.781], [3.106, 3.586, -2.781], [3.106, 8.966, -2.781], [-1.553, 6.276, -2.781], [0.0, 8.966, -2.781], [4.659, 6.276, -2.781], [0.0, 3.586, -2.781], [1.553, 6.276, -2.781], [-3.106, 5.38, -2.193], [-1.553, 8.069, -2.193], [0.0, 10.759, -2.193], [-1.553, 2.69, -2.193], [0.0, 5.38, -2.193], [1.553, 8.069, -2.193], [0.0, 0.0, -2.193], [1.553, 2.69, -2.193], [3.106, 5.38, -2.193], [-3.106, 5.38, -0.294], [-1.553, 8.069, -0.294], [0.0, 10.759, -0.294], [-1.553, 2.69, -0.294], [0.0, 5.38, -0.294], [1.553, 8.069, -0.294], [0.0, 0.0, -0.294], [1.553, 2.69, -0.294], [3.106, 5.38, -0.294], [1.553, 11.656, 0.294], [-3.106, 8.966, 0.294], [3.106, 3.586, 0.294], [3.106, 8.966, 0.294], [-1.553, 6.276, 0.294], [0.0, 8.966, 0.294], [4.659, 6.276, 0.294], [0.0, 3.586, 0.294], [1.553, 6.276, 0.294], [1.553, 11.656, 2.193], [-3.106, 8.966, 2.193], [3.106, 3.586, 2.193], [3.106, 8.966, 2.193], [-1.553, 6.276, 2.193], [0.0, 8.966, 2.193], [4.659, 6.276, 2.193], [0.0, 3.586, 2.193], [1.553, 6.276, 2.193], [-3.106, 5.38, 2.781], [-1.553, 8.069, 2.781], [0.0, 10.759, 2.781], [-1.553, 2.69, 2.781], [0.0, 5.38, 2.781], [1.553, 8.069, 2.781], [0.0, 0.0, 2.781], [1.553, 2.69, 2.781], [3.106, 5.38, 2.781], [-3.104, 5.377, 4.679], [-1.551, 8.063, 4.676], [0.002, 10.755, 4.675], [-1.553, 2.696, 4.678], [-0.001, 5.382, 4.681], [1.557, 8.065, 4.678], [0.003, 0.001, 4.681], [1.551, 2.693, 4.679], [3.106, 5.384, 4.677], [1.554, 11.651, 5.269], [-3.096, 8.967, 5.27], [3.108, 3.589, 5.26], [3.104, 8.966, 5.284], [-1.555, 6.272, 5.292], [0.003, 8.957, 5.269], [4.658, 6.283, 5.267], [-0.004, 3.593, 5.283], [1.55, 6.274, 5.288], [3.104, 3.593, 7.144], [0.009, 8.94, 7.156], [1.551, 11.648, 7.16], [4.66, 6.295, 7.159], [-3.089, 8.97, 7.161], [3.107, 8.966, 7.184], [-0.014, 3.604, 7.184], [1.551, 6.274, 7.19], [-1.556, 6.266, 7.196], [0.007, 0.003, 7.714], [-0.014, 10.734, 7.728], [1.549, 2.704, 7.738], [3.117, 5.38, 7.758], [-1.539, 8.06, 7.786], [1.561, 8.066, 7.792], [3.092, 10.756, 7.8], [-1.555, 2.699, 7.791], [-0.001, 5.392, 7.828], [0.002, 0.022, 9.576], [-0.036, 10.692, 9.591], [1.544, 2.74, 9.612], [3.137, 5.379, 9.648], [-1.513, 8.03, 9.685], [1.602, 8.051, 9.696], [3.068, 10.729, 9.705], [-1.564, 2.704, 9.715], [0.0, 5.404, 9.754], [-3.077, 8.975, 10.12], [1.47, 11.68, 10.174], [3.113, 3.574, 10.218], [4.702, 6.274, 10.227], [0.002, 3.606, 10.277], [0.035, 8.938, 10.303], [1.6, 6.26, 10.304], [-1.611, 6.264, 10.336], [3.109, 8.961, 10.339], [0.518, 12.083, 12.047], [2.642, 3.692, 12.125], [-3.023, 9.31, 12.184], [4.936, 6.505, 12.19], [3.291, 8.77, 12.382], [2.342, 6.308, 12.461], [0.533, 8.764, 12.502], [-2.145, 5.933, 12.527], [-0.208, 3.554, 12.523], [1.598, 10.756, 13.804], [-1.601, 8.06, 13.819], [1.539, 4.591, 14.272], [-4.516, 8.082, 14.374], [-1.278, 10.79, 14.314], [4.698, 7.312, 14.455], [-0.065, 6.423, 15.044], [3.008, 9.094, 15.042], [-2.846, 6.392, 15.436], [0.264, 9.057, 15.415], [0.332, 2.937, 16.021], [3.394, 5.608, 16.006], [-2.203, 8.735, 16.448], [0.908, 11.38, 16.463], [0.997, 5.231, 17.135], [4.112, 7.926, 17.108], [-1.707, 5.174, 17.412], [1.391, 7.862, 17.422], [-0.343, 9.698, 17.977], [-3.453, 7.018, 17.967], [2.565, 3.466, 18.432], [5.704, 6.182, 18.437], [-0.116, 3.407, 18.69], [2.983, 6.1, 18.666], [-1.585, 7.966, 19.441], [1.541, 10.679, 19.458], [0.53, 5.752, 19.772], [3.652, 8.44, 19.77], [-0.993, 10.384, 20.505], [-4.092, 7.69, 20.558], [0.954, 2.238, 20.877], [4.082, 4.914, 20.763]]}, "structure_relaxed_in_r2scan": {"lattice_angstrom": [[6.212, 5.38, 0.0], [-4.659, 8.069, 0.0], [2.13, -2.624, 36.399]], "species": ["Ni", "Ni", "Sn", "Sn", "Ni", "Ni", "Sn", "Sn", "Sn", "Ni", "Sn", "Ni", "Sn", "Ni", "Sn", "Al", "Al", "Al", "Al", "Al", "Al", "Al", "Al", "Al", "N", "N", "N", "N", "N", "N", "N", "N", "N", "Al", "Al", "Al", "Al", "Al", "Al", "Al", "Al", "Al", "N", "N", "N", "N", "N", "N", "N", "N", "N", "Al", "Al", "Al", "Al", "Al", "Al", "Al", "Al", "Al", "N", "N", "N", "N", "N", "N", "N", "N", "N", "Al", "Al", "Al", "Al", "Al", "Al", "Al", "Al", "Al", "N", "N", "N", "N", "N", "N", "N", "N", "N", "Al", "Al", "Al", "Al", "Al", "Al", "Al", "Al", "Al", "N", "N", "N", "N", "N", "N", "N", "N", "N", "Al", "Al", "Al", "Al", "Al", "Al", "Al", "Al", "Al", "N", "N", "N", "N", "N", "N", "N", "N", "N", "Al", "Al", "Al", "Al", "Al", "Al", "Al", "Al", "Al", "N", "N", "N", "N", "N", "N", "N", "N", "N", "Al", "Al", "Al", "Al", "Al", "Al", "Al", "Al", "Al", "N", "N", "N", "N", "N", "N", "N", "N", "N", "Al", "Al", "Al", "Al", "Al", "Al", "Al", "Al", "Al", "N", "N", "N", "N", "N", "N", "N", "N", "N", "Sn", "Ni", "Sn", "Ni", "Ni", "Sn", "Sn", "Sn", "Sn", "Ni", "Ni", "Ni", "Sn", "Sn", "Ni", "Sn", "Sn", "Ni", "Ni", "Sn", "Sn", "Sn", "Sn", "Ni", "Ni", "Sn", "Sn", "Ni", "Ni", "Sn", "Sn", "Ni", "Ni", "Sn", "Sn", "Sn", "Sn", "Ni", "Ni", "Sn", "Sn"], "cartesian_positions_angstrom": [[0.242, 9.359, -15.116], [-2.881, 6.684, -15.064], [3.153, 3.153, -14.76], [0.022, 0.488, -14.627], [0.403, 3.145, -14.463], [3.457, 5.809, -14.41], [-1.1, 7.683, -13.418], [2.181, 10.438, -13.274], [4.144, 7.982, -13.093], [1.406, 8.036, -13.039], [1.176, 5.383, -13.066], [-0.324, 10.081, -12.749], [1.61, 1.971, -12.536], [-3.502, 7.428, -12.503], [4.55, 4.571, -12.476], [1.532, 8.09, -10.483], [-3.152, 5.473, -10.361], [-1.632, 8.054, -10.317], [-0.058, 10.718, -10.3], [-4.6, 8.017, -10.27], [0.072, 5.37, -10.241], [-1.558, 2.696, -10.264], [3.185, 5.334, -10.173], [1.545, 2.657, -10.042], [3.087, 9.011, -9.784], [-1.516, 6.249, -9.746], [-0.037, 8.909, -9.718], [1.615, 6.295, -9.721], [4.715, 6.303, -9.644], [-0.02, 3.601, -9.651], [1.5, 11.61, -9.627], [3.093, 3.564, -9.565], [-3.106, 8.925, -9.533], [3.09, 8.983, -7.838], [-0.007, 8.946, -7.801], [-1.547, 6.272, -7.797], [1.575, 6.299, -7.79], [1.535, 11.636, -7.749], [4.682, 6.286, -7.742], [-0.016, 3.598, -7.732], [3.114, 3.576, -7.692], [-3.105, 8.932, -7.675], [1.561, 8.081, -7.199], [0.016, 5.397, -7.195], [-3.096, 5.379, -7.196], [4.638, 8.088, -7.184], [3.114, 5.391, -7.172], [1.534, 2.686, -7.151], [-1.537, 8.044, -7.157], [-0.003, 10.726, -7.149], [1.541, 13.427, -7.134], [-3.101, 5.375, -5.284], [-1.541, 8.057, -5.262], [0.003, 10.743, -5.258], [-1.565, 2.698, -5.274], [0.004, 5.389, -5.279], [1.556, 8.075, -5.288], [-0.006, -0.01, -5.248], [1.546, 2.69, -5.252], [3.106, 5.388, -5.267], [1.556, 11.646, -4.68], [-3.102, 8.961, -4.684], [3.107, 3.588, -4.687], [3.101, 8.968, -4.685], [-1.552, 6.268, -4.683], [0.004, 8.956, -4.676], [4.658, 6.283, -4.681], [-0.006, 3.593, -4.689], [1.554, 6.282, -4.689], [1.553, 11.656, -2.781], [-3.106, 8.966, -2.781], [3.106, 3.586, -2.781], [3.106, 8.966, -2.781], [-1.553, 6.276, -2.781], [0.0, 8.966, -2.781], [4.659, 6.276, -2.781], [0.0, 3.586, -2.781], [1.553, 6.276, -2.781], [-3.106, 5.38, -2.193], [-1.553, 8.069, -2.193], [0.0, 10.759, -2.193], [-1.553, 2.69, -2.193], [0.0, 5.38, -2.193], [1.553, 8.069, -2.193], [0.0, 0.0, -2.193], [1.553, 2.69, -2.193], [3.106, 5.38, -2.193], [-3.106, 5.38, -0.294], [-1.553, 8.069, -0.294], [0.0, 10.759, -0.294], [-1.553, 2.69, -0.294], [0.0, 5.38, -0.294], [1.553, 8.069, -0.294], [0.0, 0.0, -0.294], [1.553, 2.69, -0.294], [3.106, 5.38, -0.294], [1.553, 11.656, 0.294], [-3.106, 8.966, 0.294], [3.106, 3.586, 0.294], [3.106, 8.966, 0.294], [-1.553, 6.276, 0.294], [0.0, 8.966, 0.294], [4.659, 6.276, 0.294], [0.0, 3.586, 0.294], [1.553, 6.276, 0.294], [1.553, 11.656, 2.193], [-3.106, 8.966, 2.193], [3.106, 3.586, 2.193], [3.106, 8.966, 2.193], [-1.553, 6.276, 2.193], [0.0, 8.966, 2.193], [4.659, 6.276, 2.193], [0.0, 3.586, 2.193], [1.553, 6.276, 2.193], [-3.106, 5.38, 2.781], [-1.553, 8.069, 2.781], [0.0, 10.759, 2.781], [-1.553, 2.69, 2.781], [0.0, 5.38, 2.781], [1.553, 8.069, 2.781], [0.0, 0.0, 2.781], [1.553, 2.69, 2.781], [3.106, 5.38, 2.781], [-3.106, 5.378, 4.685], [-1.552, 8.064, 4.682], [0.001, 10.755, 4.681], [-1.553, 2.697, 4.685], [-0.001, 5.384, 4.686], [1.557, 8.066, 4.684], [0.002, 0.003, 4.687], [1.55, 2.695, 4.685], [3.106, 5.385, 4.683], [1.553, 11.653, 5.263], [-3.097, 8.969, 5.264], [3.108, 3.59, 5.255], [3.104, 8.968, 5.278], [-1.556, 6.273, 5.285], [0.003, 8.957, 5.263], [4.659, 6.284, 5.261], [-0.003, 3.596, 5.276], [1.551, 6.276, 5.28], [3.104, 3.594, 7.149], [0.008, 8.941, 7.16], [1.55, 11.65, 7.163], [4.661, 6.297, 7.163], [-3.087, 8.972, 7.166], [3.107, 8.968, 7.188], [-0.012, 3.61, 7.186], [1.553, 6.275, 7.192], [-1.558, 6.27, 7.199], [0.008, 0.006, 7.703], [-0.013, 10.737, 7.716], [1.548, 2.707, 7.728], [3.12, 5.381, 7.745], [-1.539, 8.063, 7.778], [1.561, 8.066, 7.779], [3.09, 10.759, 7.786], [-1.552, 2.702, 7.771], [-0.002, 5.399, 7.81], [0.003, 0.028, 9.58], [-0.038, 10.694, 9.592], [1.538, 2.743, 9.616], [3.138, 5.384, 9.651], [-1.518, 8.036, 9.695], [1.601, 8.048, 9.698], [3.062, 10.733, 9.707], [-1.56, 2.715, 9.707], [0.0, 5.407, 9.755], [-3.08, 8.982, 10.113], [1.462, 11.685, 10.158], [3.111, 3.576, 10.188], [4.703, 6.288, 10.189], [-0.002, 3.614, 10.25], [0.036, 8.939, 10.283], [1.605, 6.259, 10.28], [-1.617, 6.266, 10.309], [3.11, 8.963, 10.295], [0.541, 12.08, 12.06], [2.665, 3.683, 12.106], [-3.059, 9.33, 12.188], [4.959, 6.498, 12.164], [3.292, 8.763, 12.351], [2.374, 6.305, 12.507], [0.537, 8.719, 12.504], [-2.123, 5.919, 12.54], [-0.223, 3.564, 12.531], [1.64, 10.711, 13.761], [-1.597, 8.064, 13.795], [1.548, 4.571, 14.283], [-4.515, 8.069, 14.368], [-1.258, 10.774, 14.305], [4.695, 7.297, 14.444], [-0.058, 6.42, 15.046], [3.013, 9.069, 15.042], [-2.86, 6.396, 15.418], [0.255, 9.056, 15.422], [0.326, 2.923, 16.02], [3.397, 5.595, 16.005], [-2.219, 8.74, 16.44], [0.905, 11.373, 16.45], [1.007, 5.209, 17.122], [4.119, 7.908, 17.1], [-1.712, 5.168, 17.41], [1.389, 7.858, 17.431], [-0.349, 9.685, 17.971], [-3.461, 7.009, 17.96], [2.551, 3.458, 18.45], [5.685, 6.172, 18.452], [-0.141, 3.405, 18.696], [2.962, 6.102, 18.67], [-1.592, 7.945, 19.46], [1.542, 10.661, 19.476], [0.511, 5.746, 19.764], [3.634, 8.441, 19.774], [-0.992, 10.369, 20.491], [-4.101, 7.68, 20.543], [0.937, 2.242, 20.881], [4.061, 4.914, 20.799]]}}, {"contact_face": "(100)", "contact_strains_percent": [3.3, 2.1], "area_angstrom2": 66.8, "formula": "Al72N72Ni29Sn36", "electron_barrier_eV": 3.0, "hole_barrier_eV": 2.61, "interface_energy_J_per_m2": 2.08, "rough_electron_barrier_at_the_opposite_face_eV": 2.75, "k_mesh": [6, 2, 1], "largest_force_eV_per_angstrom": 0.023, "relaxation_settled": true, "thickest_mixed_layer_angstrom": 0.0, "contact_atoms": 65, "contact_atoms_over_3.6_angstrom_from_the_semiconductors": 47, "structure_from_the_learned_potential": {"lattice_angstrom": [[4.659, 2.69, 0.0], [-6.212, 10.759, 0.0], [0.777, -1.92, 40.525]], "species": ["Ni", "Ni", "Ni", "Sn", "Sn", "Sn", "Sn", "Sn", "Sn", "Ni", "Ni", "Ni", "Ni", "Ni", "Ni", "Ni", "Ni", "Al", "Al", "Al", "Al", "Al", "Al", "Al", "Al", "N", "N", "N", "N", "N", "N", "N", "N", "Al", "Al", "Al", "Al", "Al", "Al", "Al", "Al", "N", "N", "N", "N", "N", "N", "N", "N", "Al", "Al", "Al", "Al", "Al", "Al", "Al", "Al", "N", "N", "N", "N", "N", "N", "N", "N", "Al", "Al", "Al", "Al", "Al", "Al", "Al", "Al", "N", "N", "N", "N", "N", "N", "N", "N", "Al", "Al", "Al", "Al", "Al", "Al", "Al", "Al", "N", "N", "N", "N", "N", "N", "N", "N", "Al", "Al", "Al", "Al", "Al", "Al", "Al", "Al", "N", "N", "N", "N", "N", "N", "N", "N", "Al", "Al", "Al", "Al", "Al", "Al", "Al", "Al", "N", "N", "N", "N", "N", "N", "N", "N", "Al", "Al", "Al", "Al", "Al", "Al", "Al", "Al", "N", "N", "N", "N", "N", "N", "N", "N", "Al", "Al", "Al", "Al", "Al", "Al", "Al", "Al", "N", "N", "N", "N", "N", "N", "N", "N", "Sn", "Ni", "Sn", "Sn", "Sn", "Sn", "Sn", "Ni", "Ni", "Sn", "Sn", "Sn", "Sn", "Sn", "Sn", "Ni", "Ni", "Ni", "Ni", "Ni", "Ni", "Sn", "Sn", "Sn", "Sn", "Sn", "Sn", "Ni", "Ni", "Ni", "Sn", "Sn", "Sn", "Sn", "Sn", "Sn", "Ni", "Ni", "Ni", "Ni", "Ni", "Ni", "Sn", "Sn", "Sn", "Sn", "Sn", "Sn"], "cartesian_positions_angstrom": [[0.639, 7.52, -15.25], [2.7, 3.894, -15.215], [-1.471, 11.131, -15.208], [0.444, 5.053, -14.496], [-1.586, 8.604, -14.485], [-3.709, 12.188, -14.327], [-2.862, 5.504, -13.059], [-0.778, 1.762, -12.975], [-5.06, 9.186, -12.967], [1.509, 3.269, -12.856], [-2.612, 10.412, -12.85], [-0.545, 6.843, -12.697], [-2.825, 7.998, -12.338], [-0.681, 4.291, -12.333], [1.612, 5.676, -12.243], [-0.47, 9.296, -12.226], [-4.781, 11.576, -12.038], [1.547, 2.773, -10.385], [-3.034, 10.708, -10.38], [-0.018, 5.41, -10.266], [-1.539, 8.037, -10.262], [3.079, 5.421, -10.229], [0.024, 10.716, -10.224], [-6.206, 10.761, -10.223], [1.542, 8.064, -10.154], [1.603, 0.924, -9.793], [3.115, 3.601, -9.705], [-1.535, 11.654, -9.701], [-0.007, 3.596, -9.672], [-3.101, 8.954, -9.666], [-1.569, 6.266, -9.617], [1.526, 6.283, -9.603], [-0.009, 8.939, -9.602], [1.574, 0.909, -7.809], [3.106, 3.59, -7.773], [-1.551, 11.654, -7.77], [0.0, 3.588, -7.75], [-3.105, 8.966, -7.746], [-1.556, 6.274, -7.706], [1.543, 6.269, -7.691], [-0.012, 8.961, -7.689], [-6.194, 10.769, -7.229], [-3.107, 10.768, -7.202], [1.561, 2.685, -7.204], [3.111, 5.372, -7.176], [-4.663, 8.076, -7.174], [-0.006, 5.369, -7.15], [-1.565, 8.068, -7.148], [1.547, 8.066, -7.146], [-4.661, 8.077, -5.262], [-3.108, 10.765, -5.278], [1.553, 8.069, -5.243], [-1.558, 8.07, -5.247], [3.112, 5.374, -5.263], [-0.001, 5.373, -5.248], [0.006, 0.003, -5.29], [1.557, 2.685, -5.279], [-1.557, 11.662, -4.697], [1.552, 0.896, -4.696], [-0.002, 8.97, -4.684], [-3.11, 8.973, -4.687], [1.556, 6.271, -4.685], [-1.553, 6.275, -4.678], [3.109, 3.579, -4.698], [0.005, 3.578, -4.687], [-1.553, 11.656, -2.781], [1.553, 0.897, -2.781], [0.0, 8.966, -2.781], [-3.106, 8.966, -2.781], [1.553, 6.276, -2.781], [-1.553, 6.276, -2.781], [3.106, 3.586, -2.781], [0.0, 3.586, -2.781], [-4.659, 8.069, -2.193], [-3.106, 10.759, -2.193], [1.553, 8.069, -2.193], [-1.553, 8.069, -2.193], [3.106, 5.38, -2.193], [0.0, 5.38, -2.193], [0.0, 0.0, -2.193], [1.553, 2.69, -2.193], [-4.659, 8.069, -0.294], [-3.106, 10.759, -0.294], [1.553, 8.069, -0.294], [-1.553, 8.069, -0.294], [3.106, 5.38, -0.294], [0.0, 5.38, -0.294], [0.0, 0.0, -0.294], [1.553, 2.69, -0.294], [-1.553, 11.656, 0.294], [1.553, 0.897, 0.294], [0.0, 8.966, 0.294], [-3.106, 8.966, 0.294], [1.553, 6.276, 0.294], [-1.553, 6.276, 0.294], [3.106, 3.586, 0.294], [0.0, 3.586, 0.294], [-1.553, 11.656, 2.193], [1.553, 0.897, 2.193], [0.0, 8.966, 2.193], [-3.106, 8.966, 2.193], [1.553, 6.276, 2.193], [-1.553, 6.276, 2.193], [3.106, 3.586, 2.193], [0.0, 3.586, 2.193], [-4.659, 8.069, 2.781], [-3.106, 10.759, 2.781], [1.553, 8.069, 2.781], [-1.553, 8.069, 2.781], [3.106, 5.38, 2.781], [0.0, 5.38, 2.781], [0.0, 0.0, 2.781], [1.553, 2.69, 2.781], [-4.656, 8.065, 4.678], [-3.1, 10.756, 4.67], [1.55, 8.067, 4.684], [-1.552, 8.068, 4.682], [3.105, 5.383, 4.678], [-0.0, 5.38, 4.682], [0.003, 0.001, 4.675], [1.554, 2.696, 4.67], [-1.549, 11.652, 5.263], [1.563, 0.902, 5.249], [-0.002, 8.963, 5.293], [-3.106, 8.963, 5.28], [1.55, 6.275, 5.293], [-1.556, 6.274, 5.285], [3.105, 3.591, 5.263], [-0.002, 3.587, 5.28], [1.578, 0.911, 7.129], [-1.546, 11.655, 7.153], [3.109, 3.592, 7.153], [-1.565, 6.269, 7.178], [-3.112, 8.968, 7.177], [-0.001, 3.58, 7.177], [1.549, 6.268, 7.195], [-0.009, 8.966, 7.194], [-6.186, 10.774, 7.689], [-3.099, 10.766, 7.757], [1.563, 2.692, 7.758], [-0.006, 10.764, 7.787], [3.108, 5.371, 7.789], [-0.016, 5.374, 7.792], [-1.566, 8.057, 7.792], [1.544, 8.064, 7.802], [-6.144, 10.796, 9.545], [-3.093, 10.807, 9.657], [1.603, 2.675, 9.657], [-1.598, 8.06, 9.678], [-0.029, 5.342, 9.678], [-4.695, 8.131, 9.69], [-1.516, 2.625, 9.691], [1.538, 8.059, 9.694], [1.552, 6.24, 10.236], [-0.031, 8.981, 10.235], [-4.641, 11.664, 10.269], [-1.576, 11.742, 10.247], [3.171, 3.521, 10.25], [-3.124, 9.001, 10.262], [0.023, 3.551, 10.262], [-1.58, 6.259, 10.329], [3.868, 2.238, 12.096], [1.62, 0.936, 12.318], [-0.374, 9.073, 12.348], [1.456, 5.9, 12.349], [-3.286, 9.494, 12.417], [0.369, 3.168, 12.419], [-1.552, 6.274, 12.557], [-3.492, 7.454, 13.9], [-1.502, 4.007, 13.901], [3.095, 4.198, 14.744], [-1.029, 11.338, 14.747], [1.065, 7.788, 14.939], [-2.093, 8.342, 15.795], [1.918, 1.104, 15.262], [-0.031, 4.772, 15.795], [0.247, 9.725, 16.45], [4.343, 2.506, 16.297], [2.335, 6.108, 16.447], [-0.105, 7.11, 17.129], [-2.199, 10.702, 16.987], [1.96, 3.499, 16.985], [-2.374, 5.799, 17.684], [-4.476, 9.458, 17.519], [-0.257, 2.15, 17.518], [-0.855, 9.111, 18.755], [3.264, 1.882, 18.647], [1.251, 5.46, 18.752], [-3.127, 10.18, 19.541], [1.041, 2.96, 19.538], [-1.009, 6.59, 19.618], [-3.307, 7.674, 20.406], [0.799, 0.462, 20.366], [-1.224, 4.061, 20.398], [-1.747, 10.957, 21.534], [2.4, 3.763, 21.529], [0.357, 7.384, 21.566], [-4.077, 9.614, 22.057], [0.075, 2.418, 22.056], [-1.993, 6.031, 22.074], [0.29, 9.749, 22.822], [4.432, 2.554, 22.803], [2.38, 6.146, 22.805], [-2.04, 8.409, 23.326], [2.11, 1.205, 23.317], [0.039, 4.797, 23.308], [-5.111, 9.013, 24.502], [-0.979, 1.803, 24.485], [-3.06, 5.429, 24.498]]}, "structure_relaxed_in_r2scan": {"lattice_angstrom": [[4.659, 2.69, 0.0], [-6.212, 10.759, 0.0], [0.795, -1.922, 40.561]], "species": ["Ni", "Ni", "Ni", "Sn", "Sn", "Sn", "Sn", "Sn", "Sn", "Ni", "Ni", "Ni", "Ni", "Ni", "Ni", "Ni", "Ni", "Al", "Al", "Al", "Al", "Al", "Al", "Al", "Al", "N", "N", "N", "N", "N", "N", "N", "N", "Al", "Al", "Al", "Al", "Al", "Al", "Al", "Al", "N", "N", "N", "N", "N", "N", "N", "N", "Al", "Al", "Al", "Al", "Al", "Al", "Al", "Al", "N", "N", "N", "N", "N", "N", "N", "N", "Al", "Al", "Al", "Al", "Al", "Al", "Al", "Al", "N", "N", "N", "N", "N", "N", "N", "N", "Al", "Al", "Al", "Al", "Al", "Al", "Al", "Al", "N", "N", "N", "N", "N", "N", "N", "N", "Al", "Al", "Al", "Al", "Al", "Al", "Al", "Al", "N", "N", "N", "N", "N", "N", "N", "N", "Al", "Al", "Al", "Al", "Al", "Al", "Al", "Al", "N", "N", "N", "N", "N", "N", "N", "N", "Al", "Al", "Al", "Al", "Al", "Al", "Al", "Al", "N", "N", "N", "N", "N", "N", "N", "N", "Al", "Al", "Al", "Al", "Al", "Al", "Al", "Al", "N", "N", "N", "N", "N", "N", "N", "N", "Sn", "Ni", "Sn", "Sn", "Sn", "Sn", "Sn", "Ni", "Ni", "Sn", "Sn", "Sn", "Sn", "Sn", "Sn", "Ni", "Ni", "Ni", "Ni", "Ni", "Ni", "Sn", "Sn", "Sn", "Sn", "Sn", "Sn", "Ni", "Ni", "Ni", "Sn", "Sn", "Sn", "Sn", "Sn", "Sn", "Ni", "Ni", "Ni", "Ni", "Ni", "Ni", "Sn", "Sn", "Sn", "Sn", "Sn", "Sn"], "cartesian_positions_angstrom": [[0.638, 7.522, -15.242], [2.708, 3.894, -15.236], [-1.465, 11.137, -15.226], [0.45, 5.04, -14.506], [-1.596, 8.61, -14.496], [-3.698, 12.19, -14.335], [-2.824, 5.522, -13.06], [-0.768, 1.744, -12.993], [-5.063, 9.195, -12.991], [1.531, 3.265, -12.862], [-2.602, 10.428, -12.852], [-0.503, 6.86, -12.723], [-2.823, 7.996, -12.349], [-0.679, 4.285, -12.348], [1.665, 5.703, -12.302], [-0.42, 9.318, -12.286], [-4.79, 11.565, -12.066], [1.545, 2.769, -10.405], [-3.04, 10.71, -10.399], [-0.006, 5.414, -10.294], [-1.531, 8.048, -10.288], [3.074, 5.428, -10.242], [0.028, 10.709, -10.239], [-6.208, 10.76, -10.268], [1.536, 8.063, -10.179], [1.596, 0.922, -9.775], [3.115, 3.602, -9.704], [-1.534, 11.655, -9.701], [-0.004, 3.599, -9.668], [-3.099, 8.957, -9.66], [-1.566, 6.268, -9.629], [1.526, 6.288, -9.59], [-0.007, 8.938, -9.587], [1.57, 0.906, -7.829], [3.106, 3.588, -7.791], [-1.552, 11.655, -7.788], [0.001, 3.589, -7.767], [-3.104, 8.966, -7.762], [-1.556, 6.274, -7.732], [1.542, 6.271, -7.707], [-0.01, 8.96, -7.704], [-6.197, 10.768, -7.216], [-3.107, 10.768, -7.195], [1.559, 2.685, -7.197], [3.11, 5.372, -7.172], [-4.664, 8.076, -7.169], [-0.008, 5.37, -7.145], [-1.565, 8.066, -7.143], [1.551, 8.068, -7.139], [-4.663, 8.078, -5.268], [-3.109, 10.766, -5.284], [1.553, 8.069, -5.249], [-1.56, 8.07, -5.253], [3.111, 5.372, -5.27], [-0.003, 5.373, -5.254], [0.005, 0.004, -5.295], [1.556, 2.684, -5.286], [-1.558, 11.662, -4.69], [1.551, 0.896, -4.689], [-0.003, 8.971, -4.678], [-3.111, 8.974, -4.68], [1.556, 6.271, -4.678], [-1.552, 6.276, -4.67], [3.109, 3.58, -4.69], [0.004, 3.578, -4.681], [-1.553, 11.656, -2.781], [1.553, 0.897, -2.781], [0.0, 8.966, -2.781], [-3.106, 8.966, -2.781], [1.553, 6.276, -2.781], [-1.553, 6.276, -2.781], [3.106, 3.586, -2.781], [0.0, 3.586, -2.781], [-4.659, 8.069, -2.193], [-3.106, 10.759, -2.193], [1.553, 8.069, -2.193], [-1.553, 8.069, -2.193], [3.106, 5.38, -2.193], [0.0, 5.38, -2.193], [0.0, 0.0, -2.193], [1.553, 2.69, -2.193], [-4.659, 8.069, -0.294], [-3.106, 10.759, -0.294], [1.553, 8.069, -0.294], [-1.553, 8.069, -0.294], [3.106, 5.38, -0.294], [0.0, 5.38, -0.294], [0.0, 0.0, -0.294], [1.553, 2.69, -0.294], [-1.553, 11.656, 0.294], [1.553, 0.897, 0.294], [0.0, 8.966, 0.294], [-3.106, 8.966, 0.294], [1.553, 6.276, 0.294], [-1.553, 6.276, 0.294], [3.106, 3.586, 0.294], [0.0, 3.586, 0.294], [-1.553, 11.656, 2.193], [1.553, 0.897, 2.193], [0.0, 8.966, 2.193], [-3.106, 8.966, 2.193], [1.553, 6.276, 2.193], [-1.553, 6.276, 2.193], [3.106, 3.586, 2.193], [0.0, 3.586, 2.193], [-4.659, 8.069, 2.781], [-3.106, 10.759, 2.781], [1.553, 8.069, 2.781], [-1.553, 8.069, 2.781], [3.106, 5.38, 2.781], [0.0, 5.38, 2.781], [0.0, 0.0, 2.781], [1.553, 2.69, 2.781], [-4.656, 8.065, 4.682], [-3.1, 10.756, 4.675], [1.549, 8.067, 4.688], [-1.554, 8.068, 4.686], [3.104, 5.385, 4.682], [-0.002, 5.38, 4.686], [0.004, 0.002, 4.68], [1.553, 2.697, 4.675], [-1.548, 11.653, 5.256], [1.564, 0.903, 5.243], [-0.002, 8.963, 5.286], [-3.105, 8.963, 5.273], [1.549, 6.276, 5.286], [-1.558, 6.274, 5.278], [3.106, 3.593, 5.256], [-0.002, 3.589, 5.273], [1.579, 0.912, 7.131], [-1.545, 11.656, 7.152], [3.11, 3.594, 7.152], [-1.565, 6.27, 7.18], [-3.111, 8.968, 7.177], [-0.001, 3.582, 7.177], [1.548, 6.271, 7.196], [-0.008, 8.965, 7.196], [-6.185, 10.775, 7.674], [-3.097, 10.767, 7.738], [1.563, 2.695, 7.738], [-0.005, 10.764, 7.77], [3.107, 5.374, 7.77], [-0.016, 5.375, 7.778], [-1.566, 8.059, 7.779], [1.545, 8.066, 7.792], [-6.143, 10.8, 9.54], [-3.091, 10.805, 9.652], [1.6, 2.681, 9.652], [-1.597, 8.063, 9.68], [-0.029, 5.347, 9.679], [-4.693, 8.13, 9.683], [-1.518, 2.632, 9.682], [1.538, 8.062, 9.699], [1.556, 6.242, 10.219], [-0.03, 8.987, 10.22], [-4.636, 11.67, 10.224], [-1.572, 11.743, 10.219], [3.171, 3.528, 10.219], [-3.126, 9.004, 10.236], [0.022, 3.552, 10.235], [-1.577, 6.263, 10.308], [3.871, 2.238, 12.098], [1.628, 0.941, 12.259], [-0.406, 9.093, 12.349], [1.46, 5.864, 12.348], [-3.282, 9.473, 12.423], [0.352, 3.183, 12.422], [-1.528, 6.29, 12.571], [-3.482, 7.423, 13.905], [-1.523, 4.032, 13.902], [3.089, 4.186, 14.766], [-1.044, 11.334, 14.768], [1.025, 7.762, 14.944], [-2.108, 8.328, 15.814], [1.917, 1.109, 15.308], [-0.05, 4.763, 15.812], [0.233, 9.715, 16.444], [4.334, 2.498, 16.326], [2.32, 6.098, 16.441], [-0.107, 7.109, 17.19], [-2.213, 10.682, 17.026], [1.935, 3.489, 17.02], [-2.381, 5.793, 17.706], [-4.482, 9.451, 17.544], [-0.268, 2.146, 17.547], [-0.849, 9.107, 18.79], [3.256, 1.877, 18.676], [1.252, 5.462, 18.783], [-3.122, 10.177, 19.572], [1.04, 2.964, 19.575], [-1.013, 6.579, 19.656], [-3.311, 7.656, 20.425], [0.791, 0.452, 20.397], [-1.238, 4.056, 20.431], [-1.738, 10.962, 21.591], [2.412, 3.758, 21.588], [0.359, 7.381, 21.62], [-4.06, 9.613, 22.042], [0.092, 2.42, 22.052], [-1.98, 6.036, 22.082], [0.314, 9.756, 22.884], [4.452, 2.566, 22.881], [2.397, 6.145, 22.876], [-2.036, 8.415, 23.363], [2.117, 1.193, 23.351], [0.047, 4.795, 23.353], [-5.074, 9.024, 24.552], [-0.951, 1.813, 24.547], [-3.029, 5.438, 24.553]]}}], "notes_on_the_results": {"notes": ["the search could add or remove atoms at the chemical potentials given, as if from a reservoir, and the interface energy includes what that gained; had the two crystals been their only source, with pure elements left over, the same cells would give 2.08 J/m², or less if those elements reacted in turn"]}, "run_times": ["structure search with the learned potential PET-MAD, 2 runs (209 to 218 atoms): 840 to 1,230 s each on 16 vCPUs (AMD EPYC).", "r²SCAN relaxation in our DFT code, 2 runs (209 to 218 atoms): 200 to 561 s each on 16 vCPUs (AMD EPYC).", "r²SCAN single point in our DFT code (218 atoms): 1,642 s on 16 vCPUs (AMD EPYC).", "r²SCAN single point in our DFT code (209 atoms): 179 s on 16 vCPUs (Intel Xeon)."]}